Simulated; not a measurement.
{"formula": "Ru2FeAl", "space_group": "Fm-3m", "property": "magnetic moments under pressure", "method": {"name": "r²SCAN, from cells of slightly less and more volume with the shape and atoms relaxed, at 0 K", "program": "dft", "known_error": "In our tests of r²SCAN on three strongly magnetic metals, the net moment's fall with pressure was within 12% of the measured one in two of them, but three times too small in YFe₂, and in 29 crystals whose d ln m/d ln V was 1 or more, another meta-GGA found no magnetic order in half, and typically differed by a factor of two in the rest."}, "notes": ["The remaining notes are on the crystal's structure and ground state.", "r²SCAN can give a metal moments that are too large, or that the real one lacks, and can choose the wrong order."], "values": {"log_moment_slope_with_log_volume": 0.73, "hydrostatic_bulk_modulus_GPa": 231}, "structure": {"cell": {"a": 5.939}, "sites": [["Ru", "8c", 0.25, 0.25, 0.25], ["Fe", "4a", 0, 0, 0], ["Al", "4b", 0.5, 0.5, 0.5]], "relaxed_in": "r²SCAN", "starting_structure": "a calculated one from the Alexandria database"}, "ground_state": {"method": "r²SCAN", "program": "dft", "energy_above_hull_meV_per_atom": 0, "magnetic_order": "antiferromagnetic"}, "notes_on_the_results": {"notes": ["With 2% less and more volume (steps of 0.02 in ln V), and the shape and atoms relaxed, in the same magnetic order, the pressure changes by +4.83 and −4.41 GPa, which is a bulk modulus of 231 GPa.", "The integral of the spin density's size, which is 1.00 μB per atom, changes by −1.44% when squeezed and by +1.47% when stretched, so d ln m/d ln V is 0.73."]}, "run_times": {"this_property": ["r²SCAN relaxation in a fixed cell, 5 runs (8 atoms, 864 k-points, spin-polarised): from 6 s (1 step) to 14 s (3 steps) on 16 vCPUs (AMD EPYC), summing to 51 s."]}}